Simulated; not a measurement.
{"formula": "AlI3", "space_group": "P2_1/c", "property": "relaxed structure and ground state", "method": {"name": "r²SCAN+rVV10", "program": "dft", "spin_orbit_shift_from": {"band gap": "r²SCAN+rVV10+SOC", "formation energy": "r²SCAN+rVV10+SOC"}, "in_general": "The crystal is relaxed with density functional theory in a plane-wave PAW code, using r²SCAN+rVV10, with spin. That is r²SCAN, a meta-GGA functional, with the nonlocal rVV10 term for dispersion forces. DFT starts from a learned potential's guess (PET-MAD or PET-OMat) where that lies near the starting structure, and from the starting structure too where the guess goes far. A few collinear magnetic orders are tried wherever a moment survives, and the relaxation keeps the starting symmetry unless such an order lowers it. All this is at 0 K, for perfectly ordered crystals, without zero-point energy, spin–orbit coupling or a Hubbard U."}, "values": {"volume_Å3_per_atom": 40.93, "density_g_per_cm3": 4.13, "formation_energy_eV_per_atom": -0.736, "cohesive_energy_eV_per_atom": 2.76, "band_gap_eV": 3.44, "least_direct_gap_eV": 3.47, "formation_energy_with_spin_orbit_eV_per_atom": -0.718, "band_gap_with_spin_orbit_eV": 3.25, "magnetic_order": "none"}, "structure": {"cell": {"a": 9.568, "b": 6.048, "c": 11.899, "beta": 107.98}, "sites": [["Al", "4e", 0.1952, 0.0017, 0.0484], ["I", "4e", 0.0008, 0.7299, 0.3817], ["I", "4e", 0.3291, 0.2468, 0.4526], ["I", "4e", 0.3314, 0.7479, 0.7108]], "relaxed_in": "r²SCAN+rVV10", "starting_structure": "a measured one from the Crystallography Open Database", "before_relaxation": {"space_group": "P2_1/c", "cell": {"a": 9.591, "b": 6.069, "c": 11.902, "beta": 108.05}, "sites": [["Al", "4e", 0.1947, 0.0019, 0.0485], ["I", "4e", 0.0008, 0.7312, 0.3833], ["I", "4e", 0.3274, 0.2495, 0.4538], ["I", "4e", 0.3295, 0.7448, 0.7094]]}}, "measured": ["Measured at an unlisted temperature: a = 9.591 Å, b = 6.069 Å, c = 11.902 Å and β = 108.05° (Zeitschrift für Kristallographie 219, 88, 2004; COD 8104000). The relaxed volume is 0.6% smaller. In the measured cell, the relaxed fractional coordinates put every atom within 0.03 Å of its measured place."], "notes_on_the_results": {"notes": ["Relaxed AlI₃: space group P2_1/c, 16 atoms in the primitive cell, 40.93 Å³ per atom, 4.13 g/cm³", "Neighbours: Al has 4 I (2 at 2.48 and 2 at 2.66 Å) [AlI₄ tetrahedron, angles 96 to 121°]. I1 has 2 Al at 2.66 Å (84° apart). I2 has 1 Al at 2.48 Å. I3 has 1 Al at 2.48 Å. The shortest Al–Al distance is 3.55 Å.", "The strongest bonds, judged by their lengths, form separate Al₂I₆ groups, and the shortest contact between those is I–I at 4.16 Å.", "Formation energy: −0.736 eV per atom, from fcc Al (space group Fm-3m) and solid I₂ (space group Cmce).", "Magnetism: no moments survive from a start with parallel spins.", "Band gap (r²SCAN+rVV10): 3.44 eV, indirect, from a point near k = (0.33, 0.37, 0.3) to Γ. The least direct gap is 3.47 eV, at Γ. Here k is in the reciprocal axes of the conventional cell.", "Band gap in r²SCAN+rVV10, with spin–orbit coupling: 3.25 eV, against 3.44 eV without it. With it the gap is direct, or nearly so.", "In r²SCAN+rVV10 the coupling raises the formation energy by 0.018 eV per atom, to −0.718."]}, "run_times": {"this_calculation": ["r²SCAN+rVV10 single point (16 atoms, 18 k-points, spin-polarised): 10 s on 16 vCPUs (Intel Xeon).", "r²SCAN+rVV10 single point (16 atoms, 12 k-points): 10 s on 4 vCPUs (AMD EPYC).", "r²SCAN+rVV10 relaxation, 2 runs (16 atoms): 12 s (18 k-points, 6 steps) and 12 s (60 k-points, 2 steps) on 16 vCPUs (Intel Xeon).", "r²SCAN+rVV10 single point with band energies, 4 runs (16 atoms, 18 k-points): from 8 s (bands at 15 k-points) to 15 s (bands at 35 k-points) on 16 vCPUs, summing to 46 s.", "r²SCAN+rVV10+SOC single point with band energies, 2 runs (16 atoms, 12 k-points): 16 s (bands at 13 k-points) and 27 s (with a search for the band edges over many further k-points) on 16 vCPUs.", "Together these used 33 vCPU-minutes."]}}